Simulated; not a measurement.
{"formula": "YNiNpO6", "space_group": "P-31c", "property": "magnetic ordering temperature, exchange couplings and magnons", "method": {"name": "r²SCAN+U (U = 2.4 eV on Ni and 1 eV on Np) fit to collinear orders' energies, with a classical Monte Carlo", "program": "The DFT code and UppASD 6.0.2", "known_error": "On oxides and fluorides with a U it was mostly too low, and came within a quarter of the measured ordering temperature for 7 of 9 in our first test but only 1 of 11 in a second, where it gave 0.1 to 2 times the measured one, and it was far too high for a ferromagnetic iodide."}, "notes": ["These values belong to the calculated collinear order, which may well not be the real one, and another order would have others.", "The couplings are from the energies of collinear orders, with the relaxed crystal held. 10 runs were made, in cells of up to 36 atoms. The k-meshes have 24 to 48 points.", "The magnons are from linear spin-wave theory without anisotropy.", "The Curie–Weiss temperature is much rougher than an ordering temperature, and can have the wrong sign where couplings compete.", "A coupling's neighbours are the number of such pairs that an atom of its first site has, on average.", "With the same couplings, quantum spins S would have mean-field and Curie–Weiss temperatures (S + 1)/S times as large as these classical ones.", "With a U the couplings and magnons may still be too strong. Classical spins order too low, which can hide that in the temperature.", "The values leave out spin–orbit coupling.", "The remaining notes are on the crystal's structure and ground state.", "In our tests on oxides of divalent Mn or Ni, the gap in r²SCAN with a U was mostly too narrow, by up to 1.8 eV.", "With spin–orbit coupling a gap in r²SCAN+U is usually too narrow, so it needn't be nearer the real one than the gap without.", "r²SCAN+U can choose the wrong magnetic order, or give one to a crystal that really has none."], "caution": "The crystal's structure or ground state is in some doubt; see the notes after the results.", "values": {"neel_temperature_K": 5.0, "mean_field_temperature_K": 6.4, "curie_weiss_temperature_K": 2.8, "model_keeps_the_order": true, "magnon_bandwidth_meV": 2.3, "fastest_magnon_speed_km_per_s": 0.47, "slowest_magnon_speed_km_per_s": 0.35, "mean_spins_with_what_they_induce_μB": {"Ni": 2.0}, "chief_couplings": [{"pair": "Ni–Ni", "distance_Å": 5.24, "neighbours": 6, "spins": "parallel", "J_meV": 0.2}, {"pair": "Ni–Ni", "distance_Å": 5.81, "neighbours": 6, "spins": "opposed", "J_meV": -0.06}, {"pair": "Ni–Ni", "distance_Å": 7.82, "neighbours": 6, "spins": "opposed", "J_meV": -0.02}]}, "structure": {"cell": {"a": 5.243, "c": 9.915}, "sites": [["Y", "2b", 0, 0, 0], ["Ni", "2c", "1/3", "2/3", 0.25], ["Np", "2d", "2/3", "1/3", 0.25], ["O", "12i", 0.0075, 0.3534, 0.6373]], "relaxed_in": "r²SCAN+U (U = 2.4 eV on Ni and 1 eV on Np)", "starting_structure": "a calculated one from the Alexandria database"}, "ground_state": {"method": "r²SCAN+U", "program": "dft", "energy_above_hull_meV_per_atom": 67, "magnetic_order": "antiferromagnetic", "kind_of_order_is_decided_in_this_method": false}, "notes_on_the_results": {"notes": ["They are fitted to E = −Σ J e·e over pairs of unit vectors, so a positive J favours parallel spins. There are 3 couplings, out to 7.8 Å, which take in those of longer bonds. The fit misses the energies by 0.00 meV per spin, where those energies span 1.0 meV per spin.", "All of one atom's couplings add up to: Ni +1.66 meV. In such a sum each counts as positive where it favours this order. In the model, parallel spins lie 0.47 meV per spin above this order, with the structure held.", "In the model this order is stable against every small turn, so no spiral, canting or other order lies lower.", "The remaining notes are on the crystal's structure and ground state.", "The magnetic order is undecided, since the lowest states are too close to rank with confidence.", "The gap depends on the order: in r²SCAN+U and on the same k-points, another state, with a net moment of 2.0 μB per formula unit, has a gap that is 0.07 eV narrower."]}, "run_times": {"this_property": ["r²SCAN+U single point, 2 runs (18 atoms, 48 k-points, spin-polarised): 55 to 88 s each on 4 vCPUs (Intel Xeon).", "r²SCAN+U single point, 8 runs (36 atoms, spin-polarised): from 28 s to 93 s (both of those: 24 k-points) on 16 vCPUs (Intel Xeon), summing to 7.2 min.", "UppASD, classical Heisenberg Monte Carlo temperature scan with the model's ground state and spin waves (2 spins and 18 couplings per cell, supercells of some thousands of spins): 14 s on 16 vCPUs (Intel Xeon).", "Together these used 2.2 vCPU-hours."]}}